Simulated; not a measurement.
{"formula": "Ta", "space_group": "Im-3m", "property": "the elastic constants, and the bulk, shear and Young's moduli", "method": {"name": "small strains, starting from the crystal as relaxed in r²SCAN+D3", "program": "our DFT code", "run_in": "r²SCAN+D3", "as_run": ["Our DFT code strained the relaxed crystal, in r²SCAN+D3."], "in_general": "The cell is strained slightly along each independent direction, its atoms are relaxed, and the elastic constants are read from the stresses, in the ground state's own method and magnetic order. The moduli are Hill's means for a dense polycrystal at 0 K. They say how a perfect crystal gives at first, and nothing of when it yields or breaks. Our DFT code, VASP or ABINIT gives the forces and stresses, and our own scripts fit the constants to them. Outside our DFT code they also relax the atoms, and they correct VASP's stress for its cutoff."}, "notes": ["Our DFT code strained the relaxed crystal, in r²SCAN+D3."], "structure": {"cell": {"a": 3.29}, "sites": [["Ta", "2a", 0, 0, 0]], "relaxed_in": "r²SCAN+D3", "starting_structure": "a measured one from the Crystallography Open Database"}, "values": {"bulk_modulus_in_GPa": 209, "shear_modulus_in_GPa": 69, "Young's_modulus_in_GPa": 187}, "notes_on_the_results": {"notes": ["Elastic constants in GPa (atoms relaxed under strains of about 2%): C₁₁ = 284, C₁₂ = 171, C₄₄ = 79.4.", "A polycrystal, by Hill's mean: bulk modulus 209 GPa, shear modulus 69.4 GPa, Young's modulus 187 GPa, Poisson's ratio 0.35."]}, "run_times": {"this_calculation": ["Our DFT code, r²SCAN+D3 relaxation in a fixed cell for the elastic constants, 2 runs (1 atom, 29×29×29 k-mesh, 1 step): 8 to 12 s each on 16 vCPUs."]}}